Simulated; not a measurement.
{"formula": "SrCuP", "space_group": "P6_3/mmc", "property": "phonon spectrum", "method": {"name": "harmonic phonons by finite displacements in r²SCAN", "program": "The DFT code for the forces and phonopy 4.13 for the interpolation, with our own scripts for the force constants and sums", "known_error": "In our tests on crystals that r²SCAN makes metals without moments, the entropy at 298 K was typically 2% from the measured one and at worst 13% too low (13 crystals), the highest optical frequency at Γ, without any longitudinal shift, typically 4% and at worst 14% (14), and the zone's boundary wasn't tested."}, "notes": ["The force constants are from frozen waves at 8 distinct wavevectors, on a superlattice that is at least 16 Å across.", "The electrons are smeared by 0.15 eV, which weakens any anomaly that comes from the Fermi surface.", "The sums over the modes are given whether or not the crystal survives to each temperature, and leave out anharmonicity, thermal expansion and the electrons' part.", "The k-points can move a metal's low modes far: in our tests a denser mesh raised one by half in one metal, and made a large imaginary one real in another.", "An instability that the Fermi surface causes between the calculated wavevectors could be missed, as could a weak one to a uniform strain.", "The Debye temperature is that of a Debye spectrum with the same mean frequency, and can lie far from the usual one, which rests on the sound waves.", "The dispersion's lines are in the reciprocal axes of the conventional cell, and run from Γ up to the wave that doubles the primitive cell. A point with * is interpolated, which is least sure for the lowest branches, and can make a real mode imaginary."], "caution": "Some of these results are doubtful; see the notes after them.", "structure": {"cell": {"a": 4.103, "c": 8.514}, "sites": [["Sr", "2a", 0, 0, 0], ["Cu", "2c", "1/3", "2/3", 0.25], ["P", "2d", "1/3", "2/3", 0.75]], "relaxed_in": "r²SCAN", "starting_structure": "a calculated one from the Materials Project"}, "values": {"has_imaginary_modes": false, "highest_frequency_cm-1": 321, "optical_frequencies_at_gamma_cm-1": [97, 97, 102, 102, 128, 135, 135, 149, 173, 194, 229, 259, 259, 263, 263], "frequencies_at_zone_boundary_cm-1": {"A": [56, 56, 56, 56, 87, 87, 126, 126, 126, 126, 160, 160, 238, 238, 261, 261, 261, 261], "M": [99, 100, 106, 111, 112, 118, 123, 134, 144, 157, 160, 175, 178, 180, 285, 288, 310, 312], "L": [104, 104, 108, 108, 116, 116, 121, 121, 153, 153, 168, 168, 178, 178, 287, 287, 311, 311]}, "dispersion_cm-1": {"(ζ, 0, 0)": {"ζ = 0": [0, 0, 0, 97, 97, 102, 102, 128, 135, 135, 149, 173, 194, 229, 259, 259, 263, 263], "ζ = 1/8*": [35, 39, 66, 100, 103, 103, 107, 134, 135, 141, 148, 166, 193, 226, 264, 268, 272, 276], "ζ = 1/4": [68, 70, 99, 107, 110, 112, 120, 133, 143, 147, 148, 162, 188, 215, 275, 279, 293, 303], "ζ = 3/8*": [90, 96, 101, 106, 110, 117, 128, 138, 144, 152, 157, 170, 179, 194, 283, 286, 306, 313], "ζ = 1/2": [99, 100, 106, 111, 112, 118, 123, 134, 144, 157, 160, 175, 178, 180, 285, 288, 310, 312]}, "(ζ, ζ, 0)": {"ζ = 0": [0, 0, 0, 97, 97, 102, 102, 128, 135, 135, 149, 173, 194, 229, 259, 259, 263, 263], "ζ = 1/6*": [77, 82, 99, 109, 109, 118, 131, 137, 143, 144, 149, 161, 186, 211, 282, 282, 297, 306], "ζ = 1/4": [103, 104, 104, 107, 114, 126, 139, 140, 141, 155, 160, 163, 177, 189, 288, 288, 311, 316], "ζ = 1/3*": [108, 111, 111, 113, 120, 120, 136, 145, 148, 148, 164, 164, 178, 178, 288, 288, 317, 321], "ζ = 1/2": [99, 100, 106, 111, 112, 118, 123, 134, 144, 157, 160, 175, 178, 180, 285, 288, 310, 312]}, "(0, 0, ζ)": {"ζ = 0": [0, 0, 0, 97, 97, 102, 102, 128, 135, 135, 149, 173, 194, 229, 259, 259, 263, 263], "ζ = 1/8*": [15, 15, 25, 90, 90, 108, 108, 124, 135, 135, 151, 170, 199, 233, 259, 259, 262, 262], "ζ = 1/4*": [29, 29, 49, 80, 80, 115, 115, 115, 133, 133, 154, 166, 212, 239, 259, 259, 262, 262], "ζ = 3/8*": [43, 43, 68, 68, 70, 103, 121, 121, 130, 130, 157, 163, 227, 242, 260, 260, 261, 261], "ζ = 1/2": [56, 56, 56, 56, 87, 87, 126, 126, 126, 126, 160, 160, 238, 238, 261, 261, 261, 261]}}, "density_of_states": {"bin_width_cm-1": 20, "percent_of_modes": [0, 0, 1, 3, 8, 17, 17, 14, 9, 5, 2, 1, 0, 4, 10, 8, 0]}, "mean_frequency_cm-1": 169, "mean_frequency_by_element_cm-1": {"Sr": 121, "Cu": 140, "P": 245}, "debye_temperature_of_the_mean_frequency_K": 324, "widest_gap_cm-1": 17, "branch_groups": [{"branches": 14, "range_cm-1": [0, 242], "kinetic_energy_percent": {"Sr": 43, "Cu": 40, "P": 17}}, {"branches": 4, "range_cm-1": [259, 321], "kinetic_energy_percent": {"P": 90}}], "zero_point_energy_meV_per_atom": 31.4, "vibrational_free_energy_meV_per_atom": {"50 K": 31, "100 K": 27, "200 K": 9, "298 K": -20, "600 K": -153, "1000 K": -389}, "vibrational_entropy_J_per_K_mol_atoms": {"50 K": 2.9, "100 K": 10.8, "200 K": 24.1, "298 K": 33.2, "600 K": 50.0, "1000 K": 62.6}, "isochoric_heat_capacity_J_per_K_mol_atoms": {"50 K": 7.1, "100 K": 15.8, "200 K": 21.8, "298 K": 23.4, "600 K": 24.5, "1000 K": 24.8}, "isochoric_specific_heat_at_298_K_J_per_g_K": 0.386, "mean_on_site_force_constant_N_per_m": {"Sr": 81, "Cu": 81, "P": 118}, "rms_displacement_along_one_axis_at_298_K_Å": {"Sr": 0.086, "Cu": 0.09, "P": 0.082}, "rms_displacement_along_one_axis_at_0_K_Å": {"Sr": 0.042, "Cu": 0.046, "P": 0.05}, "rms_displacement_by_axis_at_298_K_Å": {"Sr": {"c": 0.087, "perpendicular to c": 0.086}, "Cu": {"c": 0.093, "perpendicular to c": 0.088}, "P": {"c": 0.097, "perpendicular to c": 0.074}}}, "ground_state": {"method": "r²SCAN", "program": "dft", "energy_above_hull_meV_per_atom": 0, "magnetic_order": "none"}, "notes_on_the_results": {"notes": ["The zone's boundary is listed only where a wave doubles the cell. The softest mode there has 47% of its kinetic energy on Sr, 38% on Cu and 15% on P, and moves the atoms mostly perpendicular to c.", "It's calculated as a metal, without LO–TO splitting, so if the real crystal has a gap, the top of each band of modes may be too low.", "The remaining notes are on the crystal's structure and ground state.", "The ground state's bands, in r²SCAN, touch or overlap only slightly, and that functional can close a real gap."]}, "run_times": {"this_property": ["r²SCAN single point (6 atoms, 864 k-points): 11 s on 4 vCPUs (AMD EPYC).", "r²SCAN single point, 27 runs: from 16 s (6 atoms, 864 k-points) to 90 s (24 atoms, 216 k-points) on 16 vCPUs, summing to 23 min.", "phonopy, phonon spectrum and thermal properties from given force constants (6 atoms): 2 s on 4 vCPUs (AMD EPYC).", "phonopy, phonon density of states from given force constants (6 atoms): 1 s on 4 vCPUs (Intel Xeon).", "phonopy, phonon dispersion from given force constants (6 atoms): 1 s on 4 vCPUs (Intel Xeon).", "Together these used 6.2 vCPU-hours."]}}